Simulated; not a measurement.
{"formula": "Mg4CdSe5", "space_group": "P3m1", "property": "spin–orbit splittings at the band edges", "method": {"name": "r²SCAN with spin–orbit coupling", "program": "dft", "known_error": "In our tests on 11 semiconductors with no atom heavier than tellurium, r²SCAN's split-off energies were typically 5% under the measured ones (in Carrier and Wei, arXiv:cond-mat/0403409), while its gaps are usually too narrow, and its spin splittings have had only one test against measurement (Sakano et al., arXiv:1205.3005)."}, "notes": ["The bands, and so the gap, were made self-consistent with spin–orbit coupling, with no atom moved.", "The remaining notes are on the crystal's structure and ground state.", "The gap in r²SCAN+rVV10 is typically 20 to 30% too narrow, by our tests."], "structure": {"cell": {"a": 4.23, "c": 34.218}, "sites": [["Mg", "1a", 0, 0, 0], ["Mg", "1a", 0, 0, 0.1974], ["Mg", "1a", 0, 0, 0.395], ["Mg", "1a", 0, 0, 0.5927], ["Mg", "1a", 0, 0, 0.7965], ["Mg", "1b", "1/3", "2/3", 0.0986], ["Mg", "1b", "1/3", "2/3", 0.2962], ["Mg", "1b", "1/3", "2/3", 0.4938], ["Cd", "1b", "1/3", "2/3", 0.6932], ["Cd", "1b", "1/3", "2/3", 0.8968], ["Se", "1a", 0, 0, 0.1222], ["Se", "1a", 0, 0, 0.3199], ["Se", "1a", 0, 0, 0.5175], ["Se", "1a", 0, 0, 0.7213], ["Se", "1a", 0, 0, 0.9248], ["Se", "1b", "1/3", "2/3", 0.0234], ["Se", "1b", "1/3", "2/3", 0.221], ["Se", "1b", "1/3", "2/3", 0.4187], ["Se", "1b", "1/3", "2/3", 0.6159], ["Se", "1b", "1/3", "2/3", 0.8194]], "relaxed_in": "r²SCAN+rVV10", "starting_structure": "a calculated one from the Alexandria database"}, "values": {"r²SCAN_gap_without_the_coupling_eV": 2.21, "r²SCAN_gap_with_the_coupling_eV": 2.1, "valence_top_at": "Γ", "conduction_bottom_at": "Γ", "valence_spin_splitting_meV": 0, "valence_spin_splitting_coefficient_α_eV_Å": "under 0.05", "conduction_spin_splitting_meV": 0, "conduction_spin_splitting_coefficient_α_eV_Å": 0.08}, "ground_state": {"method": "r²SCAN+rVV10", "program": "dft", "energy_above_hull_meV_per_atom": 17, "magnetic_order": "none"}, "notes_on_the_results": {"notes": ["Without the coupling, neither edge is a threefold level that lies clear of the other bands, so no split-off energy is given.", "Spins at the valence edge: the band's two branches lie within 1 meV of each other. Near Γ they have no splitting that is linear in k, or one with a coefficient under 0.05 eV Å.", "Spins at the conduction edge: the band's two branches lie within 1 meV of each other. Near Γ they part by 2αk, with a linear coefficient α of 0.08 eV Å across [0 0 1] and next to nothing along it. The spins circle round the point at right angles to k, in Rashba's pattern. Their component along any one axis makes up at most 50% of their squared length, with each direction of k weighted by its splitting squared. By the same measure, Rashba's pattern makes up 100%."]}, "run_times": {"this_property": ["r²SCAN single point (20 atoms, 36 k-points): 15 s on 4 vCPUs (AMD EPYC).", "r²SCAN single point (20 atoms, 144 k-points): 21 s on 16 vCPUs (AMD EPYC).", "r²SCAN single point with band energies (20 atoms, 36 k-points, bands at 26 k-points): 20 s on 16 vCPUs (AMD EPYC).", "r²SCAN single point with band energies (20 atoms, 36 k-points, bands at 6 k-points): 28 s on 4 vCPUs (AMD EPYC).", "r²SCAN+SOC single point with band energies (20 atoms, 36 k-points, with a search for the band edges over many further k-points): 9.8 min on 16 vCPUs (AMD EPYC).", "Together these used 2.8 vCPU-hours."]}}